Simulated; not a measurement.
{"subject": "A step of wet etching: the Ge–O bond of GeH₃–OH, attacked in water by F⁻, with 3 further water molecules", "context": "The molecule can be a dissolved product of etching. The etchant is met in ammonium fluoride and buffered HF. Clusters and etchants are crossed systematically, so this needn't be a workable etch, and one step's rate isn't a film's etch rate.", "cluster_smiles": "[GeH3:1][OH:2]", "etchant_smiles": "[F-:3]", "numbered_atoms": "1 is the centre, 2 leaves it, and 3 or an atom like it attacks. Protons on N, O, S and halogens are free to move, so the names are of the starting forms.", "total_charge": -1, "method": {"search": "A learned potential (OrbMol-v2), with a correction for the solvent that we fitted to DFT, searched at random for the complexes, intermediates and saddles, with protons passing directly or by way of the other molecules. It kept only paths on which the named etchant breaks the named bond, though a water may bind the centre too, and which leave the cluster's other bonds whole. So an attack by another of the molecules, on another bond or on a capping group may be faster. Most of that search ran on a quicker network that we taught to copy the potential, which then refined the lowest. All structures are closed shells, so no path by way of radicals, or of the solid's own electrons and holes, was searched.", "structures_and_vibrations": "B3LYP-D4 in PySCF, in a C-PCM continuum of water with SMD's radii (but at least 2 Å for metals), then converged the lowest candidates, followed each saddle downhill to both its ends by relaxations in short steps, and gave the vibrations, by differences of its forces. Its basis is def2-SVP on H to F, and def2-TZVP on heavier atoms without the main groups' f functions, with diffuse functions on N, chalcogens and halogens. Every structure, vibration and energy here is from DFT or beyond. ", "energies": "Final energies are single points by PySCF, in the def2-TZVPD basis with density fitting, in SMD's continuum of water at 25 °C, with SMD18's radii for Br and I and at least 2 Å for each metal. Elements past Kr have def2's scalar-relativistic core potentials, and there is no other relativity, no spin–orbit coupling and no counterpoise correction. The second continuum is C-PCM, with 1.2 times the van der Waals radii (1.32 Å for H, and at least 2.4 Å for metals) and no surface tensions. The values in a vacuum are on the same structures. There most ions with two or more negative charges don't bind their last electrons, which only the basis holds in. CCSD(T) is a composite estimate of its basis limit in a vacuum, with ωB97M-V's solvation energy added: Hartree–Fock in quadruple zeta, MP2's correlation extrapolated from triple and quadruple zeta (both by PySCF), and Psi4's DLPNO-CCSD(T) less its local MP2 in triple zeta, with its normal cut-offs, but for a tight one on pairs and looser ones on triples. The bases are jun-cc-pV(n+d)Z for H, B to F and Al to Cl, cc-pwCVnZ for the d block, and aug-cc-pwCVnZ less its highest diffuse shell for the heavier p block, with core potentials from Cu on. The d block's outer cores and the heavier p block's d shells are correlated, and other cores are frozen. On 14 small reactions of ours, the local approximation was 0.014 eV (0.6% of their mean size) from canonical CCSD(T) on average, and at most 0.04 eV (3%), and bound every complex a little too weakly.", "charges_and_bond_orders": "Charges, Wiberg's bond orders (both in intrinsic atomic orbitals) and frontier levels are ωB97M-V's in SMD. Atoms are numbered by their lines in that point's own structure, and angles are in degrees.", "free_energies": "A free energy adds to each method's energy the zero-point and thermal terms of a rigid rotor and harmonic oscillator, with Grimme's free-rotor entropy for soft modes, at 1 mol/L. Each state is the lowest arrangement that was found for it, with no symmetry number or entropy of conformers, so values are for one bond. Changes of conformer and of hydrogen bonds, the moves of protons away from an intermediate's centre or within the reactants' and products' complexes, and a metal's uptake of water are all taken to be fast.", "barriers_and_rates": "The barrier is the largest rise in free energy along the path, from the separate reactants, their complex, or any intermediate that is reached before that rise's top. B3LYP-D4, with estimated thermal terms, judges which minima off the path are so reached. But where such a minimum seemed deep enough to raise the barrier, and its way in lay within about 30 kJ/mol of that top, ωB97M-V at 25 °C settles it for all methods. Every method's barrier is along the path that is lowest by ωB97M-V, which needn't be its own lowest. Rates are Eyring's, with no tunnelling or recrossing. The continuum is that of pure water at 25 °C at every temperature, which is a rough stand-in for a hot or concentrated bath, and its own entropy is counted in the energy. Bringing molecules together costs a gas's entropy here, so a barrier from the separate reactants probably grows too fast with temperature, by roughly 15 kJ/mol in 100 K, and these rates give no reliable activation energy."}, "known_errors": "These calculations missed their check against measurements, in every method. On 31 measured rates of molecules in water, ωB97M-V's barriers are 13 kJ/mol (17%) off on average, which is over a hundredfold in rate. It orders 49 of 53 clearly different pairs of molecules' rates rightly, but its differences are about as far off as the measured ones are large. Against 19 etch rates of Si, Ge and their compounds, each taken as one site's barrier, it's 27 kJ/mol (30%) off, and orders only 16 of 21 clear pairs rightly, so it doesn't predict selectivities. Its 22 activation energies are 30 kJ/mol (51%) too low on average. No molecule tested an oxidation, fluoride's attack on Si, or any bond of Si or Ge but Si–O, and nothing tested HfO₂, ZrO₂, a low-k film or any III–V compound but AlN. In our own tests, three new searches in place of the one, with an earlier and less thorough way of following them up, moved 102 barriers by 4 kJ/mol (6%) on average, 13 of them by over 10, and by at most 26. Converging and vibrating the structures again in a triple-zeta basis on every atom moved 21 smaller cases' barriers by 1.2 kJ/mol (1.4%) on average, and by at most 4. The forces leave out the grid's response. Adding it, on a finer grid, moved 34 structures' free energies by 0.3 kJ/mol on average (0.4% of a typical barrier), and by at most 3.", "separate_reactants": {"about": "The zero of every level is the cluster alone at 1 mol/L, and the etchant together with its waters at 1 mol/L, each in the continuum.", "cluster": {"centre": "Ge2", "centre's_charge": 0.84, "centre's_neighbours": [{"atoms": "Ge2–O1", "group": "OH, which leaves", "length_ang": 1.828, "bond_order": 0.74, "charge": -0.9, "hydrogen_bonds_accepted": 0}, {"atoms": "Ge2–H4", "group": "H", "length_ang": 1.539, "bond_order": 0.93, "charge": -0.12, "angle_from_the_leaving_atom": 108}, {"atoms": "Ge2–H5", "group": "H", "length_ang": 1.533, "bond_order": 0.95, "charge": -0.1, "angle_from_the_leaving_atom": 103}, {"atoms": "Ge2–H6", "group": "H", "length_ang": 1.539, "bond_order": 0.93, "charge": -0.12, "angle_from_the_leaving_atom": 108}], "highest_filled_eV": -10.679, "lowest_empty_eV": 1.198}, "etchant_with_its_waters": {"molecules": "F⁻ + 3 H₂O", "highest_filled_eV": -11.043, "imaginary_modes_counted_as_real_per_cm": ["44i"]}}, "mechanism": "associative: the centre takes a new group, and the bond breaks afterwards", "lowest_path_found": [{"point": "the reactants' complex", "molecules": "GeH₄O + F⁻ + 3 H₂O", "free_energy_at_25_C_kJ_per_mol": {"ωB97M-V": 26.3, "PBE0-D3(BJ)": 23.3, "r²SCAN-D4": 20.3, "LC-ωPBE-D3(BJ)": 29.1, "CCSD(T)": 27.3, "ωB97M-V in C-PCM": 23.9}, "energy_without_thermal_terms_by_ωB97M-V_kJ_per_mol": -32.4, "centre": "Ge1", "centre's_charge": 0.81, "centre's_neighbours": [{"atoms": "Ge1–O2", "group": "OH, which leaves", "length_ang": 1.817, "bond_order": 0.76, "charge": -0.89, "hydrogen_bonds_accepted": 1}, {"atoms": "Ge1–H7", "group": "H", "length_ang": 1.541, "bond_order": 0.93, "charge": -0.12, "angle_from_the_leaving_atom": 109}, {"atoms": "Ge1–H8", "group": "H", "length_ang": 1.535, "bond_order": 0.95, "charge": -0.1, "angle_from_the_leaving_atom": 104}, {"atoms": "Ge1–H9", "group": "H", "length_ang": 1.54, "bond_order": 0.93, "charge": -0.12, "angle_from_the_leaving_atom": 109}], "imaginary_modes_counted_as_real_per_cm": ["10i"]}, {"point": "held point 1", "what": "No lower saddle was found for this part, in which Ge1–F3 forms. In its place this is the structure relaxed with Ge1–F3 held apart, from which DFT falls to the bonded side when it's let go.", "force_left_on_that_bond_eV_per_ang": 0.07, "free_energy_at_25_C_kJ_per_mol": {"ωB97M-V": 47.1, "PBE0-D3(BJ)": 46.8, "r²SCAN-D4": 44.1, "LC-ωPBE-D3(BJ)": 49.3, "CCSD(T)": 50.1, "ωB97M-V in C-PCM": 43.9}, "energy_without_thermal_terms_by_ωB97M-V_kJ_per_mol": -11.1, "centre": "Ge1", "centre's_charge": 0.82, "centre's_neighbours": [{"atoms": "Ge1–O2", "group": "OH, which leaves", "length_ang": 1.833, "bond_order": 0.73, "charge": -0.9, "hydrogen_bonds_accepted": 0}, {"atoms": "Ge1–F3", "group": "F", "length_ang": 3.368, "bond_order": 0, "charge": -0.75, "hydrogen_bonds_accepted": 2, "angle_from_the_leaving_atom": 174}, {"atoms": "Ge1–H7", "group": "H", "length_ang": 1.532, "bond_order": 0.95, "charge": -0.1, "angle_from_the_leaving_atom": 102}, {"atoms": "Ge1–H8", "group": "H", "length_ang": 1.536, "bond_order": 0.93, "charge": -0.12, "angle_from_the_leaving_atom": 108}, {"atoms": "Ge1–H9", "group": "H", "length_ang": 1.538, "bond_order": 0.93, "charge": -0.12, "angle_from_the_leaving_atom": 108}]}, {"point": "intermediate 1", "what": "an adduct", "molecules": "GeH₄OF⁻ + 3 H₂O", "free_energy_at_25_C_kJ_per_mol": {"ωB97M-V": 38.1, "PBE0-D3(BJ)": 40.2, "r²SCAN-D4": 34.7, "LC-ωPBE-D3(BJ)": 43.7, "CCSD(T)": 45.0, "ωB97M-V in C-PCM": 32.5}, "energy_without_thermal_terms_by_ωB97M-V_kJ_per_mol": -20.7, "centre": "Ge1", "centre's_charge": 0.82, "centre's_neighbours": [{"atoms": "Ge1–O2", "group": "OH, which leaves", "length_ang": 1.877, "bond_order": 0.64, "charge": -0.94, "hydrogen_bonds_accepted": 0}, {"atoms": "Ge1–F3", "group": "F", "length_ang": 2.441, "bond_order": 0.15, "charge": -0.69, "hydrogen_bonds_accepted": 2, "angle_from_the_leaving_atom": 177}, {"atoms": "Ge1–H7", "group": "H", "length_ang": 1.534, "bond_order": 0.93, "charge": -0.12, "angle_from_the_leaving_atom": 102}, {"atoms": "Ge1–H8", "group": "H", "length_ang": 1.529, "bond_order": 0.94, "charge": -0.11, "angle_from_the_leaving_atom": 97}, {"atoms": "Ge1–H9", "group": "H", "length_ang": 1.534, "bond_order": 0.93, "charge": -0.13, "angle_from_the_leaving_atom": 102}]}, {"point": "held point 2", "what": "No lower saddle was found for this part, in which Ge1–O2 breaks and H12 moves from O4 to O2. In its place this is the structure relaxed with Ge1–O2 held apart, from which DFT falls to the bonded side when it's let go.", "force_left_on_that_bond_eV_per_ang": 0.1, "free_energy_at_25_C_kJ_per_mol": {"ωB97M-V": 82.7, "PBE0-D3(BJ)": 79.9, "r²SCAN-D4": 78.0, "LC-ωPBE-D3(BJ)": 85.1, "CCSD(T)": 87.7, "ωB97M-V in C-PCM": 84.9}, "energy_without_thermal_terms_by_ωB97M-V_kJ_per_mol": 37.1, "note": "By ωB97M-V, with the thermal terms, it lies under a neighbouring minimum, and so is no barrier from that side.", "centre": "Ge1", "centre's_charge": 0.89, "centre's_neighbours": [{"atoms": "Ge1–O2", "group": "OH₂, which leaves", "length_ang": 3.457, "bond_order": 0.03, "charge": -0.88, "hydrogen_bonds_accepted": 0}, {"atoms": "Ge1–F3", "group": "F", "length_ang": 1.811, "bond_order": 0.58, "charge": -0.62, "hydrogen_bonds_accepted": 0, "angle_from_the_leaving_atom": 176}, {"atoms": "Ge1–H7", "group": "H", "length_ang": 1.531, "bond_order": 0.94, "charge": -0.1, "angle_from_the_leaving_atom": 74}, {"atoms": "Ge1–H8", "group": "H", "length_ang": 1.531, "bond_order": 0.94, "charge": -0.1, "angle_from_the_leaving_atom": 76}, {"atoms": "Ge1–H9", "group": "H", "length_ang": 1.529, "bond_order": 0.94, "charge": -0.1, "angle_from_the_leaving_atom": 80}], "other_imaginary_modes_counted_as_real_per_cm": ["103i", "14i"]}, {"point": "the products' complex", "molecules": "GeH₃F + OH⁻ + 3 H₂O", "free_energy_at_25_C_kJ_per_mol": {"ωB97M-V": 86.2, "PBE0-D3(BJ)": 85.0, "r²SCAN-D4": 81.1, "LC-ωPBE-D3(BJ)": 91.7, "CCSD(T)": 90.2, "ωB97M-V in C-PCM": 95.1}, "energy_without_thermal_terms_by_ωB97M-V_kJ_per_mol": 32.6, "centre": "Ge1", "centre's_charge": 0.89, "centre's_neighbours": [{"atoms": "Ge1–O2", "group": "OH, which leaves", "length_ang": 4.405, "bond_order": 0, "charge": -0.96, "hydrogen_bonds_accepted": 3}, {"atoms": "Ge1–F3", "group": "F", "length_ang": 1.821, "bond_order": 0.57, "charge": -0.58, "hydrogen_bonds_accepted": 2}, {"atoms": "Ge1–H7", "group": "H", "length_ang": 1.531, "bond_order": 0.95, "charge": -0.09}, {"atoms": "Ge1–H8", "group": "H", "length_ang": 1.53, "bond_order": 0.94, "charge": -0.09}, {"atoms": "Ge1–H9", "group": "H", "length_ang": 1.529, "bond_order": 0.95, "charge": -0.09}]}], "barrier": {"at_25_C_kJ_per_mol": {"ωB97M-V": 86.2, "PBE0-D3(BJ)": 85.0, "r²SCAN-D4": 81.1, "LC-ωPBE-D3(BJ)": 91.7, "CCSD(T)": 90.2, "ωB97M-V in C-PCM": 95.1}, "range_over_the_methods_kJ_per_mol": 14.0, "that_range_as_percent_of_ωB97M-V's_barrier": 16, "by_ωB97M-V_it_runs": "from the separate reactants to the products' complex", "its_parts_by_ωB97M-V_kJ_per_mol": {"energy_in_a_vacuum": 38.1, "the_continuum": -5.5, "zero_point_energy": 5.1, "thermal_enthalpy": -0.2, "minus_T_times_entropy": 48.7}, "the_same_rise_by_the_structures'_B3LYP-D4_kJ_per_mol": 85.1}, "rates": [{"celsius": 25, "barrier_by_ωB97M-V_kJ_per_mol": 86.2, "log10_of_the_rate_per_second_with_1_mol_per_L_of_etchant": {"ωB97M-V": -2.3, "PBE0-D3(BJ)": -2.1, "r²SCAN-D4": -1.4, "LC-ωPBE-D3(BJ)": -3.3, "CCSD(T)": -3.0, "ωB97M-V in C-PCM": -3.9}, "log10_of_the_dilute_rate_constant_from_the_separate_reactants_by_ωB97M-V_L_per_mol_s": -2.3}, {"celsius": 80, "barrier_by_ωB97M-V_kJ_per_mol": 95.2, "log10_of_the_rate_per_second_with_1_mol_per_L_of_etchant": {"ωB97M-V": -1.2, "PBE0-D3(BJ)": -1.0, "r²SCAN-D4": -0.5, "LC-ωPBE-D3(BJ)": -2.0, "CCSD(T)": -1.8, "ωB97M-V in C-PCM": -2.5}}], "net_reaction": {"about": "That bond's reaction with the neutral reagent, between separate molecules in the continuum with no explicit water, each at 1 mol/L but for water, which is pure. Against eight measured equilibria, ωB97M-V's net reactions are 28 kJ/mol (109%) too favourable for the four in which HF replaces a borate's OH, and 6 (47%) off on average for the rest. Against the NBS tables (Wagman et al., J. Phys. Chem. Ref. Data 11, Suppl. 2, 1982), ωB97M-V in SMD hydrates a lone HF 14 kJ/mol (43%) too weakly, and a water 4 kJ/mol (16%) too strongly, which by itself makes the side with HF too high.", "smiles": "F + [OH][GeH3] >> O + [F][GeH3]", "free_energy_at_25_C_kJ_per_mol": {"ωB97M-V": -31.8, "PBE0-D3(BJ)": -29.4, "r²SCAN-D4": -32.0, "LC-ωPBE-D3(BJ)": -31.5, "CCSD(T)": -27.8, "ωB97M-V in C-PCM": -27.9}, "energy_without_thermal_terms_by_ωB97M-V_kJ_per_mol": -41.0}, "other_saddles_or_held_points": {"about": "These are the structures' own B3LYP-D4 energies, with no thermal terms, above the reactants' complex. None is on the paths above.", "list": [{"between": ["intermediate 1", "an adduct"], "is_a_saddle": true, "energy_kJ_per_mol": 60.3, "changing_bonds_ang": ["O–H 1.23", "O–H 1.20"]}, {"between": ["the reactants' complex", "the products' complex"], "is_a_saddle": true, "energy_kJ_per_mol": 86.5, "changing_bonds_ang": ["Ge–O 2.51", "Ge–F 1.83"]}]}, "starts_in_the_search": 9769, "doubts": ["Some of these results are doubtful; see the notes after them."], "series": ["Ge–OH, with H or SiH₃ on the centre, in which what changes is the number of SiH₃ groups on the centre", "Ge–OH, with H or GeH₃ on the centre, in which what changes is the number of GeH₃ groups on the centre", "GeH₃–OH with each etchant"], "structures_ang": {"the separate cluster": ["O -0.482 -0.169 1.288", "Ge -0.008 0.137 -0.451", "H 0.224 -0.626 1.773", "H 1.264 1.003 -0.460", "H -1.227 0.875 -1.015", "H 0.228 -1.221 -1.135"], "the reactants' complex": ["Ge 0.539 2.008 -0.930", "O -0.580 0.607 -1.220", "F -1.251 -0.554 0.993", "O 0.755 -1.741 -1.945", "O 0.093 -2.725 0.618", "O -0.256 1.134 2.702", "H -0.152 2.998 0.027", "H 0.761 2.612 -2.324", "H 1.849 1.476 -0.321", "H -0.868 0.183 -0.358", "H 0.313 -0.872 -1.807", "H 0.583 -2.203 -1.095", "H -0.536 -3.462 0.611", "H -0.461 -1.910 0.803", "H -0.641 0.491 2.044", "H -0.148 1.957 2.202"], "held point 1": ["Ge -1.769 0.482 0.883", "O -2.757 0.990 2.341", "F -0.243 -0.639 -1.902", "O 1.139 1.430 -1.378", "O 2.687 -0.225 0.303", "O 0.859 -2.283 -0.308", "H -2.526 -0.753 0.387", "H -0.346 0.167 1.368", "H -1.790 1.644 -0.123", "H -2.373 1.768 2.775", "H 0.554 0.636 -1.601", "H 0.570 2.018 -0.860", "H 2.225 0.454 -0.238", "H 2.131 -1.024 0.164", "H 0.399 -1.670 -0.968", "H 1.242 -2.993 -0.843"], "intermediate 1": ["Ge -0.383 0.193 1.896", "O -0.295 -0.634 3.579", "F -0.418 1.375 -0.239", "O -1.616 -0.327 -1.759", "O 1.983 0.992 -1.091", "O 0.925 -1.008 -2.783", "H -1.884 0.471 1.742", "H 0.519 1.386 2.214", "H 0.190 -0.886 0.968", "H -0.812 -1.453 3.590", "H -1.974 -1.011 -1.174", "H -1.191 0.341 -1.144", "H 2.482 0.626 -0.346", "H 1.066 1.168 -0.726", "H -0.006 -0.875 -2.496", "H 1.414 -0.357 -2.232"], "held point 2": ["Ge 1.514 0.325 1.585", "O -1.624 1.509 0.748", "F 3.195 -0.181 2.032", "O -1.308 -0.134 -1.242", "O 1.066 0.071 -2.310", "O -1.427 -2.520 -0.185", "H 1.736 1.401 0.519", "H 0.936 0.844 2.905", "H 0.876 -0.966 1.070", "H -1.071 2.279 0.551", "H -1.999 -0.001 -1.907", "H -1.503 0.888 -0.053", "H 1.573 0.595 -1.673", "H 0.136 0.003 -1.902", "H -0.710 -2.522 0.466", "H -1.390 -1.593 -0.603"], "the products' complex": ["Ge 0.981 0.729 2.038", "O -0.612 -0.886 -1.738", "F -0.681 1.258 1.516", "O -2.092 -1.086 0.420", "O -0.684 1.718 -1.390", "O 1.843 -1.502 -1.137", "H 1.238 1.573 3.288", "H 1.859 1.080 0.834", "H 0.811 -0.769 2.293", "H 0.885 -1.273 -1.400", "H -1.777 -0.311 0.913", "H -1.557 -1.054 -0.439", "H -0.730 1.760 -0.421", "H -0.666 0.724 -1.582", "H 2.142 -0.742 -0.618", "H -0.960 -1.219 -2.577"]}, "notes_on_the_results": {"doubts": ["For held point 2: a further imaginary mode of 103i cm⁻¹ remained, though it was pushed along that mode and relaxed again.", "The highest point of the climb is the products' complex, and no saddle, so the barrier is only a rough one."]}, "run_times": ["search by a learned potential (OrbMol-v2) plus a model of solvation, 2 runs (10 to 16 atoms): 170 to 890 s each on 16 vCPUs (AMD EPYC, Intel Xeon).", "convergence of saddles, with the descents to their ends, by B3LYP-D4 in C-PCM water, in PySCF, 6 runs (16 atoms): 165 to 472 s each on 4 vCPUs (AMD EPYC, Intel Xeon).", "relaxation of the lowest candidates by B3LYP-D4 in C-PCM water, in PySCF, 8 runs (2 to 16 atoms): 12 to 397 s each on 4 vCPUs (AMD EPYC, Intel Xeon).", "vibrations by B3LYP-D4 in C-PCM water, in PySCF, 5 runs (16 atoms): 131 to 235 s each on 16 vCPUs (AMD EPYC, Intel Xeon).", "def2-TZVPD single points in PySCF, in four functionals in SMD water, and in ωB97M-V also in C-PCM and a vacuum, 12 runs (2 to 16 atoms): 11 to 285 s each on 4 vCPUs (AMD EPYC, Intel Xeon).", "search by a learned potential (OrbMol-v2) plus a model of solvation, 4 runs (2 to 6 atoms): 10 to 14 s each on 4 vCPUs (AMD EPYC).", "vibrations by B3LYP-D4 in C-PCM water, in PySCF, 5 runs (2 to 10 atoms): 7 to 75 s each on 4 vCPUs (AMD EPYC, Intel Xeon)."]}